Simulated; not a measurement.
{"material": "amorphous SiO₂/largely crystalline HfO₂ with an oxide layer of 75% Ac and 25% Lu", "family": "dipole layers between amorphous silica and largely crystalline hafnia", "design": {"dopant": "Ac", "codopant": "Lu", "share": 25}, "added_cations_1e14_per_cm2": {"Ac": 5.44, "Lu": 1.81}, "method": "Learned potentials made this structure. NEP89 quenched the two films, and PET-MAD relaxed them, and then, with every mass set to 25 u, melted the middle of the stack at 5000 K, held it at 3200 K for 4.5 ps, cooled it to 1400 K in 9 ps and then to 100 K, and relaxed it. r²SCAN at 500 eV (PAW, Γ point, dipole correction) then relaxed it for up to 12 steps, towards 0.12 eV/Å. Atoms tagged 0 stayed where the potentials put them, and those tagged 2 moved as one body. The undoped stacks' and crystalline oxides' values were calculated beforehand in the DFT code, with the same PAW files. A threshold shift is the vacuum step of a blank, which is the same stack with a layer of HfO₂, less this stack's.", "check_against_measurements": "This method missed its check: for six elements, differences between mean shifts were 0.32 V off, where 0.25 was allowed and predicting no change gives 0.44. That supports a large change's direction, and not its size. The other quantities are unchecked. No measured shift was compared for Ac. No measured shift was compared for Lu.", "limits": "There is no silicon channel, gate metal or fixed charge, and the layer was put at the interface by hand. The potentials have no explicit long-range electrostatics. PET-MAD's energies favour large dipoles more than r²SCAN's do, so it probably exaggerates differences between layers. The slab's free faces can set its gap. The melt's height is fixed by an assumed volume for each oxide, which the added thickness mostly repeats.", "note": "This is one small glass. Its step scatters from glass to glass by 0.6 to 1.2 V, depending on the layer, so only the mean of many is a prediction. A state's shares are as the DFT code divides it among the atoms, and another division would give other shares.", "zero_of_the_shifts": "The blank only adds HfO₂ to HfO₂, which should shift nothing, yet its vacuum step lies 0.26 ± 0.05 V from that of the stack with no layer, for an unknown cause. So the zero of these shifts is unsure by about that much, and those from the blank were mostly more negative than the measured ones.", "threshold_shift_of_all_cells_V": {"mean": -0.499, "standard_error": 0.071, "cells": 128, "mean_from_the_stack_with_no_layer": -0.234}, "r2SCAN": {"vacuum_step_hafnia_less_silica_eV": -0.753, "slab_gap_eV": 3.909, "highest_filled_state_shares": {"Si": 0.0, "O": 0.95, "Hf": 0.05, "Lu": 0.0, "Ac": 0.0}, "lowest_empty_state_shares": {"Si": 0.03, "O": 0.62, "Hf": 0.13, "Lu": 0.03, "Ac": 0.19}, "threshold_shift_V": -0.64, "largest_force_left_eV_per_angstrom": 0.112, "dopants": {"Ac": {"effective_coordination_number": 5.49, "oxygen_bond_angstrom": 2.52, "share_of_its_oxygens_on_Si": 0.45, "share_of_its_oxygens_on_Hf": 0.45}, "Lu": {"effective_coordination_number": 5.65, "oxygen_bond_angstrom": 2.212, "share_of_its_oxygens_on_Si": 0.4, "share_of_its_oxygens_on_Hf": 0.5}}, "Si_O_Si_bridges": 43, "oxygens_on_one_Si": 10, "O_O_bonds": 0}, "structure_from_the_learned_potentials": {"cell_angstrom": [10.5, 10.5, 29.0], "elements": "Si O O O O O O O O O Si Si O Si O O O O O Si O O Si Si Si O O Si O O O O O Si Si Si Si O O O Si O Si O O Si O Si O O O O O O O Si Si O O Si O Si Si O O Si O O O O O Si Hf Hf O Hf Hf O O O Hf O Hf O O O O O O O O O O O Hf Hf O O O O O O O O O O O Hf O O O Hf O Hf Hf O Hf O O Hf O Hf Hf O O Hf O O Hf O O Hf Hf O Hf O O O Hf O Hf O O Hf O O Lu O O O Ac Ac O Ac O O Ac O Lu O Ac O Ac O", "tags": "01001000000011111010000110011010001111010101011010101011001001100001111011121212221222222221112211222112122112121211121212221112211121211112122111111111111111111111", "positions_angstrom": [[1.001, 0.464, 6.004], [1.174, 9.378, 9.622], [0.733, 9.462, 5.378], [10.414, 1.648, 5.663], [3.28, 1.745, 14.224], [9.079, 9.995, 8.342], [3.467, 5.588, 7.217], [7.79, 6.24, 5.016], [2.524, 7.428, 5.391], [0.857, 7.606, 7.329], [3.625, 1.691, 6.468], [9.263, 5.832, 5.599], [6.558, 1.239, 12.172], [2.412, 2.414, 13.018], [4.525, 5.876, 11.616], [8.816, 4.487, 12.101], [7.08, 6.269, 11.476], [1.061, 4.887, 7.566], [10.39, 9.83, 11.949], [0.24, 6.236, 7.959], [2.949, 3.075, 6.955], [9.174, 3.035, 7.696], [0.988, 7.881, 5.727], [7.605, 4.78, 11.13], [2.019, 6.007, 10.074], [4.939, 6.402, 5.068], [7.831, 2.153, 5.638], [0.088, 0.954, 11.565], [2.82, 7.402, 9.953], [4.55, 7.909, 7.148], [5.072, 1.701, 10.028], [6.599, 3.22, 7.696], [0.977, 0.293, 7.61], [2.572, 4.368, 7.829], [6.405, 2.164, 10.854], [0.097, 10.378, 8.876], [2.604, 8.996, 10.311], [7.515, 9.148, 10.206], [10.41, 6.859, 5.007], [5.574, 8.187, 12.172], [3.802, 6.824, 6.183], [7.699, 2.246, 9.855], [9.294, 2.764, 6.072], [7.976, 4.75, 9.531], [5.089, 1.95, 5.8], [5.648, 6.982, 11.105], [2.707, 4.647, 9.437], [7.906, 3.385, 8.673], [1.618, 1.466, 11.942], [3.947, 0.714, 7.702], [3.067, 5.695, 13.894], [9.305, 6.053, 7.223], [10.39, 1.074, 9.973], [6.349, 5.993, 7.178], [2.356, 9.071, 11.956], [3.35, 5.144, 12.416], [7.565, 9.588, 8.672], [6.233, 4.165, 5.242], [0.474, 6.267, 9.578], [6.339, 5.727, 5.572], [6.504, 0.295, 8.446], [4.89, 0.444, 8.987], [1.038, 9.19, 12.964], [2.498, 0.951, 5.556], [7.126, 8.416, 7.653], [6.422, 2.822, 6.109], [9.533, 4.225, 5.347], [9.461, 1.582, 12.509], [5.592, 7.148, 9.486], [3.406, 3.519, 12.324], [3.951, 9.816, 9.815], [5.906, 7.376, 7.883], [5.18, 1.089, 18.122], [10.128, 0.848, 17.652], [0.064, 3.839, 20.208], [8.937, 7.258, 23.565], [8.845, 9.277, 19.758], [1.933, 8.512, 21.98], [3.844, 9.821, 20.207], [1.936, 0.537, 22.175], [3.686, 9.924, 22.464], [5.436, 8.512, 21.982], [8.706, 2.867, 19.881], [0.189, 6.108, 23.988], [3.686, 3.301, 23.935], [8.936, 5.785, 22.179], [0.186, 8.548, 23.937], [5.434, 3.261, 21.979], [7.182, 3.3, 23.935], [7.185, 8.55, 23.94], [3.687, 0.861, 23.989], [6.775, 9.339, 14.623], [6.623, 2.186, 19.182], [6.018, 9.784, 18.153], [3.686, 4.673, 22.464], [0.186, 9.922, 22.467], [6.046, 1.163, 16.323], [9.08, 0.905, 19.441], [0.187, 3.299, 23.933], [7.185, 0.86, 23.993], [1.936, 3.262, 21.979], [0.626, 5.352, 15.735], [1.036, 9.871, 17.273], [3.687, 6.11, 23.991], [4.986, 7.104, 19.16], [8.935, 8.512, 21.982], [5.438, 0.536, 22.175], [6.786, 6.387, 18.096], [1.218, 3.26, 13.761], [5.435, 5.787, 22.176], [3.576, 4.686, 20.319], [7.186, 9.923, 22.469], [1.012, 10.296, 14.184], [1.938, 7.257, 23.562], [5.425, 3.702, 19.821], [0.305, 9.527, 20.191], [3.326, 6.087, 18.643], [8.935, 0.536, 22.18], [5.26, 4.296, 15.003], [5.437, 2.008, 23.562], [1.311, 1.356, 19.087], [8.936, 2.008, 23.564], [5.436, 7.258, 23.565], [7.184, 6.111, 23.989], [3.962, 2.42, 19.124], [5.598, 8.792, 19.92], [7.132, 10.002, 20.464], [0.187, 0.86, 23.989], [1.937, 2.009, 23.562], [2.204, 7.768, 18.646], [8.956, 3.541, 14.976], [1.933, 3.158, 19.743], [7.185, 4.673, 22.464], [3.438, 0.22, 17.644], [0.187, 4.673, 22.463], [8.909, 9.426, 17.735], [7.317, 4.44, 20.265], [5.335, 4.86, 18.164], [2.071, 9.837, 19.139], [1.939, 5.787, 22.172], [7.265, 9.819, 16.47], [3.682, 8.551, 23.934], [8.935, 3.262, 21.98], [9.685, 4.292, 16.636], [8.828, 0.693, 15.916], [2.066, 4.449, 18.189], [10.174, 1.68, 14.537], [8.437, 5.554, 17.325], [9.416, 2.86, 17.953], [6.374, 3.705, 11.466], [4.969, 7.416, 14.711], [7.654, 9.607, 12.395], [3.186, 8.817, 15.231], [0.032, 5.373, 13.3], [3.392, 6.309, 16.644], [7.513, 7.664, 19.453], [3.01, 4.048, 15.838], [1.92, 5.575, 11.641], [2.534, 0.289, 15.726], [0.535, 7.785, 13.584], [6.582, 2.688, 14.368], [6.545, 7.662, 16.628], [1.353, 7.686, 16.229], [0.897, 1.925, 16.268]]}, "structure_after_r2SCAN": {"cell_angstrom": [10.5, 10.5, 29.0], "elements": "Si O O O O O O O O O Si Si O Si O O O O O Si O O Si Si Si O O Si O O O O O Si Si Si Si O O O Si O Si O O Si O Si O O O O O O O Si Si O O Si O Si Si O O Si O O O O O Si Hf Hf O Hf Hf O O O Hf O Hf O O O O O O O O O O O Hf Hf O O O O O O O O O O O Hf O O O Hf O Hf Hf O Hf O O Hf O Hf Hf O O Hf O O Hf O O Hf Hf O Hf O O O Hf O Hf O O Hf O O Lu O O O Ac Ac O Ac O O Ac O Lu O Ac O Ac O", "tags": "01001000000011111010000110011010001111010101011010101011001001100001111011121212221222222221112211222112122112121211121212221112211121211112122111111111111111111111", "positions_angstrom": [[1.001, 0.464, 6.004], [1.189, 9.365, 9.603], [0.733, 9.462, 5.378], [10.414, 1.648, 5.663], [3.533, 1.79, 14.067], [9.079, 9.995, 8.342], [3.467, 5.588, 7.217], [7.79, 6.24, 5.016], [2.524, 7.428, 5.391], [0.857, 7.606, 7.329], [3.625, 1.691, 6.468], [9.263, 5.832, 5.599], [6.619, 1.365, 12.174], [2.629, 2.465, 12.902], [4.619, 5.97, 11.546], [8.694, 4.471, 12.275], [7.189, 6.336, 11.393], [1.061, 4.887, 7.566], [10.535, 9.863, 11.985], [0.24, 6.236, 7.959], [2.949, 3.075, 6.955], [9.174, 3.035, 7.696], [0.988, 7.881, 5.727], [7.632, 4.811, 11.136], [2.043, 6.016, 10.049], [4.939, 6.402, 5.068], [7.831, 2.153, 5.638], [0.238, 0.979, 11.57], [2.84, 7.397, 9.841], [4.55, 7.909, 7.148], [5.066, 1.701, 10.024], [6.599, 3.22, 7.696], [0.977, 0.293, 7.61], [2.572, 4.368, 7.829], [6.391, 2.218, 10.832], [0.101, 10.367, 8.883], [2.638, 8.974, 10.255], [7.531, 9.119, 10.185], [10.41, 6.859, 5.007], [5.725, 8.237, 12.194], [3.802, 6.824, 6.183], [7.69, 2.238, 9.832], [9.294, 2.764, 6.072], [8.087, 4.728, 9.551], [5.089, 1.95, 5.8], [5.76, 7.074, 11.092], [2.711, 4.639, 9.428], [7.906, 3.385, 8.673], [1.783, 1.506, 11.852], [3.947, 0.714, 7.702], [3.229, 5.751, 13.852], [9.305, 6.053, 7.223], [10.423, 1.062, 9.986], [6.349, 5.993, 7.178], [2.455, 9.033, 11.892], [3.473, 5.229, 12.365], [7.565, 9.588, 8.672], [6.233, 4.165, 5.242], [0.482, 6.264, 9.577], [6.339, 5.727, 5.572], [6.504, 0.295, 8.446], [4.901, 0.445, 8.984], [1.204, 9.192, 12.964], [2.498, 0.951, 5.556], [7.126, 8.416, 7.653], [6.422, 2.822, 6.109], [9.533, 4.225, 5.347], [9.654, 1.632, 12.554], [5.613, 7.198, 9.474], [3.566, 3.606, 12.194], [3.986, 9.794, 9.776], [5.906, 7.376, 7.883], [5.663, 1.198, 18.011], [10.631, 0.911, 17.645], [0.6, 3.947, 20.204], [9.475, 7.349, 23.529], [9.363, 9.357, 19.734], [2.471, 8.603, 21.944], [4.353, 9.925, 20.175], [2.474, 0.628, 22.139], [4.224, 10.015, 22.428], [5.973, 8.603, 21.946], [9.232, 2.946, 19.862], [0.727, 6.199, 23.952], [4.223, 3.392, 23.899], [9.474, 5.876, 22.143], [0.724, 8.639, 23.901], [5.972, 3.352, 21.943], [7.72, 3.391, 23.898], [7.723, 8.641, 23.904], [4.225, 0.952, 23.953], [7.263, 9.325, 14.627], [7.141, 2.296, 19.075], [6.516, 9.92, 18.13], [4.224, 4.764, 22.428], [0.724, 10.014, 22.431], [6.483, 1.264, 16.207], [9.596, 0.983, 19.44], [0.724, 3.39, 23.897], [7.723, 0.952, 23.957], [2.474, 3.354, 21.943], [1.016, 5.38, 15.702], [1.526, 9.945, 17.235], [4.224, 6.201, 23.955], [5.464, 7.227, 19.128], [9.473, 8.603, 21.946], [5.976, 0.628, 22.139], [7.276, 6.483, 18.125], [1.454, 3.302, 13.678], [5.973, 5.878, 22.14], [4.099, 4.773, 20.289], [7.723, 10.014, 22.433], [1.318, 10.311, 14.159], [2.475, 7.348, 23.526], [5.944, 3.767, 19.776], [0.834, 9.612, 20.144], [3.84, 6.155, 18.58], [9.473, 0.627, 22.144], [5.627, 4.592, 14.828], [5.974, 2.099, 23.526], [1.834, 1.434, 19.053], [9.474, 2.099, 23.528], [5.973, 7.349, 23.529], [7.722, 6.202, 23.953], [4.474, 2.481, 19.129], [6.109, 8.904, 19.88], [7.656, 10.101, 20.437], [0.724, 0.951, 23.953], [2.475, 2.1, 23.526], [2.714, 7.838, 18.606], [9.354, 3.627, 14.997], [2.462, 3.227, 19.709], [7.722, 4.765, 22.428], [3.924, 0.32, 17.551], [0.725, 4.764, 22.427], [9.398, 9.472, 17.725], [7.833, 4.516, 20.25], [5.83, 4.964, 18.16], [2.595, 9.896, 19.07], [2.476, 5.878, 22.136], [7.734, 9.894, 16.435], [4.22, 8.642, 23.898], [9.473, 3.353, 21.944], [10.127, 4.345, 16.652], [9.271, 0.771, 15.969], [2.562, 4.501, 18.153], [10.536, 1.704, 14.542], [8.91, 5.619, 17.346], [9.98, 2.937, 17.983], [6.344, 3.788, 11.341], [5.354, 7.328, 14.732], [7.784, 9.746, 12.357], [3.558, 8.842, 15.188], [0.157, 5.366, 13.32], [3.824, 6.34, 16.596], [7.998, 7.76, 19.477], [3.338, 4.089, 15.728], [2.008, 5.635, 11.626], [2.972, 0.32, 15.63], [0.696, 7.804, 13.612], [7.011, 2.948, 14.204], [7.028, 7.725, 16.662], [1.734, 7.723, 16.185], [1.332, 1.98, 16.211]]}, "run_times": ["melt and quench of 2 cells with the learned potential PET-MAD, 64 runs (164 atoms): 3,224 to 7,169 s each on 4 vCPUs (AMD EPYC, Intel Xeon).", "r²SCAN relaxation, 128 runs (164 atoms): 343 to 2,541 s each on 16 vCPUs (AMD EPYC, Intel Xeon).", "HSE06 single point, 4 runs (164 atoms): 760 to 2,092 s each on 16 vCPUs (AMD EPYC, Intel Xeon)."]}